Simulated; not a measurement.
{"material": "NbAu₂ on β-Ga₂O₃(100)", "family": "contacts to zinc oxide and gallium oxide", "design": {"semiconductor": "beta-Ga2O3", "face": "(100)", "contact": "NbAu2"}, "name": "NbAu₂ on β-Ga₂O₃(100)", "semiconductor": "beta-Ga2O3", "semiconductor_face": "(100)", "contact": "NbAu2", "contact_structure": "relaxed from COD 1510446", "contact_space_group": "P6/mmm", "spin": "none, so any magnetic order is left out", "terminating_element": null, "segregated_element": null, "method": "Periodic cells of alternating semiconductor and contact, each with two interfaces and its own orientation of the contact, which takes the strain. The learned potential PET-MAD chose each cell's endings and arrangement. The DFT code then relaxed all but the semiconductor's middle in r²SCAN (PAW, 480 eV). A barrier joins r²SCAN's Fermi level to the bulk's HSE06 band edges through the electrostatic potential in that middle. It and the interface energy are means of the cell's two interfaces. The interface energy is against the bulk semiconductor and the strained contact, whose strain energy is the learned potential's, at the chemical potentials given, which are in the middle of any range that is left free, and against the pure element for any added atoms. That with no reservoir has each cell at the potentials that favour it least, of those that the two crystals allow. A relaxation has settled once its forces are under 0.12 eV/Å and the next step promises under 0.03 eV, or once they are under 0.35 eV/Å and two steps have gained under 0.03 eV.", "check_against_measurements": {"summary": "This method failed its comparison with measurements on such contacts. Against published electron barriers of 28 contacts on ZnO and β-Ga₂O₃, it was 0.57 eV off (root mean square), and 0.28 eV too low on average. The difference between two contacts was 0.75 eV off, which is worse than the 0.25 eV of predicting none, as it makes barriers vary with the metal far more than measured ones do. Compounds and interface energies are unchecked. That comparison came before the search was made to favour stoichiometric faces, and a rerun of most of its cases was still worse than predicting none. The calculated gaps of ZnO and β-Ga₂O₃ are only 2.50 and 4.19 eV, against a measured 3.35 (as quoted in Allen's thesis, University of Canterbury, 2008) and 4.88 (as quoted by Mock et al., Physical Review B 96, 245205, 2017), so hole barriers are probably too low. So these values are this method's, and aren't known to be a real contact's.", "properties": {}}, "notes": ["with one cell, the barrier is that of the arrangement found, and another search could give a different one", "every interface is clean and at 0 K; the search lets the outer 3 to 4 Å of each crystal mix, which for a reactive metal can take up most or all of the contact, as that may be only 11 Å thick", "the search is short and can miss the lowest arrangement, and the barriers have no image lowering or band bending", "the k-mesh is shifted to leave out the zone's centre, so states at a band's very edge aren't sampled; a negative barrier means that the Fermi level lies in the band, and its size is rough", "in choosing the cells, any more or less O than a stoichiometric face has was priced at whichever end of the semiconductor's range of chemical potentials favours it least"], "caution": "Some of these results are doubtful; see the notes after them.", "electron_barrier_eV": 0.73, "hole_barrier_eV": 3.46, "hse06_band_gap_eV": 4.19, "interface_energy_J_per_m2": 0.48, "interface_energy_with_no_reservoir_J_per_m2": 1.2, "values_are": "means over the cells", "cells_without_a_result": 0, "barrier_standard_error_eV": 0.59, "barrier_standard_error_is": "from the difference between a cell's two interfaces", "chemical_potentials_against_the_elements_eV": {"Ga": -2.61, "O": -1.74, "Nb": -0.25, "Au": -0.13}, "cells": [{"contact_face": "(10-10)", "contact_strains_percent": [5.9, -2.2], "area_angstrom2": 52.9, "formula": "Au24Ga50Nb17O77", "electron_barrier_eV": 0.73, "hole_barrier_eV": 3.46, "interface_energy_J_per_m2": 0.48, "rough_electron_barriers_at_the_semiconductors_upper_and_lower_faces_from_the_field_in_its_middle_eV": [0.14, 1.32], "k_mesh": [6, 4, 1], "largest_force_eV_per_angstrom": 0.058, "relaxation_settled": true, "thickest_mixed_layer_angstrom": 0.0, "contact_atoms": 41, "contact_atoms_over_3.6_angstrom_from_the_semiconductors": 24, "structure_from_the_learned_potential": {"lattice_angstrom": [[0.0, 5.808, 0.0], [-9.115, 0.0, 0.0], [2.557, -0.052, 39.069]], "species": ["Au", "Au", "Au", "Au", "Au", "Au", "Au", "Au", "Nb", "Nb", "Nb", "Nb", "O", "O", "O", "O", "Ga", "Ga", "O", "Ga", "Ga", "Ga", "O", "O", "O", "O", "O", "O", "Ga", "Ga", "Ga", "Ga", "Ga", "Ga", "O", "O", "O", "O", "O", "O", "O", "O", "O", "O", "O", "O", "Ga", "Ga", "Ga", "Ga", "Ga", "Ga", "O", "O", "O", "O", "O", "O", "Ga", "Ga", "Ga", "Ga", "Ga", "Ga", "O", "O", "O", "O", "O", "O", "O", "O", "O", "O", "O", "O", "Ga", "Ga", "Ga", "Ga", "Ga", "Ga", "O", "O", "O", "O", "O", "O", "Ga", "Ga", "Ga", "Ga", "Ga", "Ga", "O", "O", "O", "O", "O", "O", "O", "O", "O", "O", "O", "O", "Ga", "Ga", "Ga", "Ga", "Ga", "Ga", "O", "O", "O", "O", "O", "O", "Ga", "Ga", "Ga", "Ga", "O", "O", "Ga", "Ga", "O", "O", "O", "O", "O", "O", "O", "O", "O", "O", "Ga", "Nb", "Ga", "Ga", "Nb", "Nb", "Nb", "Nb", "Au", "Au", "Au", "Au", "Au", "Au", "Au", "Au", "Nb", "Nb", "Nb", "Nb", "Au", "Au", "Au", "Au", "Au", "Au", "Au", "Au", "Nb", "Nb", "Nb", "Nb"], "cartesian_positions_angstrom": [[-1.513, 2.895, -15.246], [-1.513, 5.768, -15.211], [-6.064, 2.945, -15.073], [-6.064, 0.051, -15.064], [-8.379, 2.945, -13.72], [-3.752, 2.941, -13.709], [-8.379, 0.049, -13.673], [-3.753, 0.043, -13.662], [-1.508, 4.28, -12.697], [-1.511, 1.424, -12.673], [-6.071, 4.474, -12.449], [-6.071, 1.578, -12.44], [-7.489, 1.653, -11.034], [-4.659, 1.65, -11.032], [-7.404, 4.516, -10.989], [-4.747, 4.507, -10.985], [-8.786, 3.151, -10.873], [-3.351, 3.151, -10.87], [-1.53, 1.445, -10.844], [-1.519, 5.423, -10.178], [-7.596, 0.199, -9.865], [-4.555, 0.194, -9.865], [-0.062, 0.003, -9.027], [-2.975, 0.0, -9.024], [-9.051, 2.904, -8.996], [-3.1, 2.903, -8.993], [-6.076, 0.144, -8.885], [-6.077, 2.931, -8.833], [-1.517, 2.866, -7.984], [-4.603, 2.945, -7.828], [-7.549, 2.945, -7.827], [-0.028, 5.726, -7.042], [-3.011, 5.726, -7.042], [-6.077, 5.738, -6.98], [-1.518, 4.47, -7.058], [-7.621, 4.554, -6.943], [-4.531, 4.554, -6.944], [-1.518, 1.332, -6.93], [-4.511, 1.338, -6.867], [-7.642, 1.338, -6.867], [-3.007, 0.15, -5.055], [-0.03, 0.15, -5.054], [-6.076, 0.163, -5.033], [-3.038, 2.77, -4.931], [0.0, 2.77, -4.931], [-6.076, 2.77, -4.931], [-1.519, 1.561, -4.864], [-7.596, 1.561, -4.864], [-4.557, 1.561, -4.864], [-3.038, 4.38, -4.054], [0.0, 4.38, -4.054], [-6.076, 4.38, -4.054], [-1.519, 4.423, -3.02], [-7.596, 4.423, -3.02], [-4.557, 4.423, -3.02], [-1.519, 1.426, -2.931], [-7.596, 1.426, -2.931], [-4.557, 1.426, -2.931], [0.0, 1.469, -1.897], [-6.076, 1.469, -1.897], [-3.038, 1.469, -1.897], [-1.519, 4.288, -1.087], [-7.596, 4.288, -1.087], [-4.557, 4.288, -1.087], [0.0, 3.079, -1.02], [-6.076, 3.079, -1.02], [-3.038, 3.079, -1.02], [0.0, 5.69, -0.913], [-6.076, 5.69, -0.913], [-3.038, 5.69, -0.913], [-1.519, 4.504, 0.913], [-7.596, 4.504, 0.913], [-4.557, 4.504, 0.913], [-1.519, 1.308, 1.02], [-7.596, 1.308, 1.02], [-4.557, 1.308, 1.02], [0.0, 0.099, 1.087], [-6.076, 0.099, 1.087], [-3.038, 0.099, 1.087], [-1.519, 2.918, 1.897], [-7.596, 2.918, 1.897], [-4.557, 2.918, 1.897], [0.0, 2.961, 2.931], [-6.076, 2.961, 2.931], [-3.038, 2.961, 2.931], [0.0, 5.772, 3.02], [-6.076, 5.772, 3.02], [-3.038, 5.772, 3.02], [-7.596, 0.006, 4.054], [-4.557, 0.006, 4.054], [-1.519, 0.006, 4.054], [0.0, 2.826, 4.864], [-6.076, 2.826, 4.864], [-3.038, 2.826, 4.864], [-7.596, 1.616, 4.931], [-4.557, 1.616, 4.931], [-1.519, 1.616, 4.931], [-7.602, 4.236, 5.072], [-4.551, 4.237, 5.077], [-1.517, 4.231, 5.06], [-6.092, 3.05, 6.894], [-2.999, 3.041, 6.9], [-0.021, 3.038, 6.9], [-0.023, 5.652, 6.998], [-3.003, 5.639, 7.021], [-6.093, 5.643, 7.018], [-4.556, 4.455, 7.034], [-7.614, 4.444, 7.051], [-1.508, 4.425, 7.046], [-2.994, 1.454, 7.843], [-0.017, 1.452, 7.852], [-6.093, 1.462, 7.842], [-4.53, 1.484, 8.828], [-7.631, 1.482, 8.894], [-4.539, 4.315, 8.962], [-1.5, 1.482, 8.99], [-7.66, 4.331, 9.017], [-1.486, 4.321, 9.086], [-6.082, 4.359, 9.972], [-3.058, 4.349, 10.005], [-9.1, 4.348, 10.131], [-4.658, 1.47, 10.708], [-6.062, 0.165, 10.804], [-6.073, 2.754, 10.828], [-7.47, 1.457, 10.795], [-1.502, 1.468, 10.892], [-3.097, 0.145, 10.979], [-3.111, 2.765, 11.035], [-9.06, 0.133, 11.175], [-9.061, 2.766, 11.203], [-4.65, 1.459, 12.798], [-1.912, 1.441, 12.85], [-4.634, 4.316, 12.875], [-7.312, 1.434, 12.903], [-1.989, 4.31, 12.915], [-7.251, 4.335, 13.01], [-3.315, 2.9, 13.059], [-3.317, 5.779, 13.185], [-8.485, 5.758, 13.201], [-8.483, 2.91, 13.242], [-5.828, 4.429, 14.494], [-5.814, 1.324, 14.522], [-1.198, 4.374, 14.783], [-1.186, 1.359, 14.796], [-3.504, 2.824, 15.619], [-8.045, 5.79, 15.888], [-3.488, 5.748, 15.893], [-8.05, 2.862, 15.898], [-5.699, 2.87, 17.161], [-1.29, 2.866, 17.27], [-5.768, 5.778, 17.242], [-1.212, 5.772, 17.338], [-8.052, 1.423, 18.579], [-3.509, 1.405, 18.583], [-8.05, 4.319, 18.566], [-3.509, 4.326, 18.571], [-5.749, 2.867, 19.847], [-1.261, 2.869, 19.934], [-5.755, 5.768, 19.899], [-1.258, 5.771, 19.978], [-8.039, 2.881, 21.182], [-3.529, 2.874, 21.318], [-8.044, 5.788, 21.216], [-3.528, 5.779, 21.333], [-1.24, 1.423, 22.609], [-5.782, 1.422, 22.595], [-1.249, 4.322, 22.606], [-5.775, 4.324, 22.594]]}, "structure_relaxed_in_r2scan": {"lattice_angstrom": [[0.0, 5.808, 0.0], [-9.115, 0.0, 0.0], [2.574, -0.025, 39.195]], "species": ["Au", "Au", "Au", "Au", "Au", "Au", "Au", "Au", "Nb", "Nb", "Nb", "Nb", "O", "O", "O", "O", "Ga", "Ga", "O", "Ga", "Ga", "Ga", "O", "O", "O", "O", "O", "O", "Ga", "Ga", "Ga", "Ga", "Ga", "Ga", "O", "O", "O", "O", "O", "O", "O", "O", "O", "O", "O", "O", "Ga", "Ga", "Ga", "Ga", "Ga", "Ga", "O", "O", "O", "O", "O", "O", "Ga", "Ga", "Ga", "Ga", "Ga", "Ga", "O", "O", "O", "O", "O", "O", "O", "O", "O", "O", "O", "O", "Ga", "Ga", "Ga", "Ga", "Ga", "Ga", "O", "O", "O", "O", "O", "O", "Ga", "Ga", "Ga", "Ga", "Ga", "Ga", "O", "O", "O", "O", "O", "O", "O", "O", "O", "O", "O", "O", "Ga", "Ga", "Ga", "Ga", "Ga", "Ga", "O", "O", "O", "O", "O", "O", "Ga", "Ga", "Ga", "Ga", "O", "O", "Ga", "Ga", "O", "O", "O", "O", "O", "O", "O", "O", "O", "O", "Ga", "Nb", "Ga", "Ga", "Nb", "Nb", "Nb", "Nb", "Au", "Au", "Au", "Au", "Au", "Au", "Au", "Au", "Nb", "Nb", "Nb", "Nb", "Au", "Au", "Au", "Au", "Au", "Au", "Au", "Au", "Nb", "Nb", "Nb", "Nb"], "cartesian_positions_angstrom": [[-1.522, 2.854, -15.235], [-1.527, 5.754, -15.221], [-6.08, 2.907, -15.079], [-6.078, 0.008, -15.115], [-8.391, 2.925, -13.696], [-3.769, 2.926, -13.692], [-8.372, 0.039, -13.714], [-3.79, 0.037, -13.699], [-1.52, 4.33, -12.732], [-1.52, 1.375, -12.685], [-6.089, 4.456, -12.391], [-6.084, 1.551, -12.388], [-7.5, 1.61, -11.007], [-4.659, 1.608, -11.012], [-7.421, 4.473, -10.965], [-4.738, 4.474, -10.972], [-8.834, 3.096, -10.887], [-3.333, 3.1, -10.89], [-1.5, 1.505, -10.824], [-1.52, 5.47, -10.189], [-7.604, 0.151, -9.847], [-4.552, 0.149, -9.852], [-0.068, -0.01, -8.997], [-2.972, -0.006, -9.0], [-9.058, 2.913, -8.974], [-3.094, 2.912, -8.979], [-6.076, 0.128, -8.865], [-6.076, 2.941, -8.812], [-1.519, 2.878, -7.975], [-4.595, 2.943, -7.831], [-7.556, 2.944, -7.829], [-0.028, 5.726, -7.038], [-3.01, 5.727, -7.04], [-6.076, 5.729, -6.977], [-1.52, 4.473, -7.021], [-7.622, 4.549, -6.92], [-4.529, 4.549, -6.923], [-1.519, 1.336, -6.908], [-4.513, 1.335, -6.852], [-7.639, 1.334, -6.852], [-3.011, 0.158, -5.03], [-0.027, 0.159, -5.03], [-6.076, 0.169, -5.015], [-3.038, 2.77, -4.931], [0.0, 2.77, -4.931], [-6.076, 2.77, -4.931], [-1.519, 1.561, -4.864], [-7.596, 1.561, -4.864], [-4.557, 1.561, -4.864], [-3.038, 4.38, -4.054], [0.0, 4.38, -4.054], [-6.076, 4.38, -4.054], [-1.519, 4.423, -3.02], [-7.596, 4.423, -3.02], [-4.557, 4.423, -3.02], [-1.519, 1.426, -2.931], [-7.596, 1.426, -2.931], [-4.557, 1.426, -2.931], [0.0, 1.469, -1.897], [-6.076, 1.469, -1.897], [-3.038, 1.469, -1.897], [-1.519, 4.288, -1.087], [-7.596, 4.288, -1.087], [-4.557, 4.288, -1.087], [0.0, 3.079, -1.02], [-6.076, 3.079, -1.02], [-3.038, 3.079, -1.02], [0.0, 5.69, -0.913], [-6.076, 5.69, -0.913], [-3.038, 5.69, -0.913], [-1.519, 4.504, 0.913], [-7.596, 4.504, 0.913], [-4.557, 4.504, 0.913], [-1.519, 1.308, 1.02], [-7.596, 1.308, 1.02], [-4.557, 1.308, 1.02], [0.0, 0.099, 1.087], [-6.076, 0.099, 1.087], [-3.038, 0.099, 1.087], [-1.519, 2.918, 1.897], [-7.596, 2.918, 1.897], [-4.557, 2.918, 1.897], [0.0, 2.961, 2.931], [-6.076, 2.961, 2.931], [-3.038, 2.961, 2.931], [0.0, 5.772, 3.02], [-6.076, 5.772, 3.02], [-3.038, 5.772, 3.02], [-7.596, 0.006, 4.054], [-4.557, 0.006, 4.054], [-1.519, 0.006, 4.054], [0.0, 2.826, 4.864], [-6.076, 2.826, 4.864], [-3.038, 2.826, 4.864], [-7.596, 1.616, 4.931], [-4.557, 1.616, 4.931], [-1.519, 1.616, 4.931], [-7.601, 4.227, 5.046], [-4.553, 4.228, 5.051], [-1.52, 4.224, 5.036], [-6.088, 3.049, 6.872], [-3.01, 3.044, 6.874], [-0.018, 3.042, 6.873], [-0.02, 5.652, 6.961], [-3.01, 5.648, 6.975], [-6.09, 5.654, 6.972], [-4.558, 4.459, 7.03], [-7.607, 4.448, 7.044], [-1.512, 4.431, 7.043], [-3.006, 1.453, 7.836], [-0.017, 1.45, 7.835], [-6.09, 1.458, 7.844], [-4.534, 1.474, 8.821], [-7.63, 1.477, 8.862], [-4.543, 4.328, 8.941], [-1.506, 1.482, 8.942], [-7.647, 4.333, 8.981], [-1.495, 4.333, 9.036], [-6.082, 4.343, 9.976], [-3.057, 4.355, 9.996], [-9.103, 4.36, 10.09], [-4.648, 1.452, 10.73], [-6.068, 0.162, 10.768], [-6.078, 2.727, 10.786], [-7.492, 1.439, 10.789], [-1.499, 1.466, 10.864], [-3.082, 0.145, 10.959], [-3.104, 2.763, 10.97], [-9.071, 0.155, 11.083], [-9.064, 2.773, 11.128], [-4.607, 1.452, 12.772], [-1.886, 1.459, 12.807], [-4.603, 4.333, 12.892], [-7.341, 1.438, 12.869], [-1.969, 4.316, 12.872], [-7.251, 4.338, 12.977], [-3.298, 2.908, 13.048], [-3.223, 5.787, 13.218], [-8.485, 5.75, 13.265], [-8.515, 2.935, 13.214], [-5.837, 4.455, 14.466], [-5.843, 1.31, 14.468], [-1.175, 4.365, 14.803], [-1.18, 1.383, 14.793], [-3.522, 2.83, 15.65], [-8.029, 5.812, 15.97], [-3.508, 5.748, 15.944], [-8.03, 2.882, 15.948], [-5.693, 2.871, 17.259], [-1.281, 2.872, 17.338], [-5.759, 5.78, 17.349], [-1.224, 5.774, 17.398], [-8.047, 1.425, 18.649], [-3.506, 1.428, 18.65], [-8.048, 4.328, 18.645], [-3.51, 4.319, 18.644], [-5.751, 2.87, 19.958], [-1.251, 2.871, 20.018], [-5.761, 5.772, 20.005], [-1.24, 5.775, 20.043], [-8.044, 2.888, 21.307], [-3.516, 2.861, 21.42], [-8.049, 5.791, 21.33], [-3.509, 5.766, 21.403], [-1.24, 1.401, 22.696], [-5.768, 1.391, 22.685], [-1.249, 4.335, 22.699], [-5.758, 4.349, 22.689]]}}], "notes_on_the_results": {"notes": ["at electron barriers under 0.31 eV the Fermi level is inside r²SCAN's own conduction band, whose electrons may hold the barrier up", "the search could add or remove atoms at the chemical potentials given, as if from a reservoir, and the interface energy includes what that gained; had the two crystals been their only source, with pure elements left over, the same cells would give 1.20 J/m², or less if those elements reacted in turn", "the valence edge is the highest level on the k-mesh, without spin–orbit coupling, so the gap and the hole barrier may be a little over this method's converged values"]}, "run_times": ["structure search with the learned potential PET-MAD, 2 runs (168 to 209 atoms): 898 to 956 s each on 16 vCPUs (AMD EPYC, Intel Xeon).", "r²SCAN relaxation (168 atoms): 683 s on 16 vCPUs (Intel Xeon).", "r²SCAN single point (168 atoms): 2,252 s on 16 vCPUs (Intel Xeon)."]}